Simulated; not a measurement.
{"formula": "Ra2YbBiO6", "space_group": "Fm-3m", "property": "phonon spectrum", "method": {"name": "harmonic phonons by finite displacements in r²SCAN", "program": "The DFT code for the forces and phonopy 4.13 for the interpolation, with our own scripts for the force constants and sums", "known_error": "Our tests against measurement had no spectrum whose electrons changed their state."}, "notes": ["The vibrations are calculated without spin–orbit coupling, which can shift them with such heavy atoms.", "The remaining notes are on the crystal's structure and ground state.", "Nearly all the compounds of Ra from which the hull is built are copies of like elements' compounds, so a missing competing phase is likelier than usual.", "r²SCAN binds trivalent Yb too weakly, by about 0.6 eV for each Yb atom beyond its usual error, and divalent YbCl₂ by 0.4, in our tests against measurement. It also puts Yb's filled 4f levels too high, which narrows the gap of a compound of divalent Yb or closes it.", "Beside the open 4f shell of trivalent Ce, Eu or Yb, the gap in r²SCAN usually opens at the 4f levels, and was 4 to 8 times too narrow in our tests on five oxides.", "With spin–orbit coupling a gap in r²SCAN is usually too narrow, so it needn't be nearer the real one than the gap without.", "r²SCAN can choose the wrong magnetic order, or give one to a crystal that really has none."], "caution": "Some of these results are doubtful; see the notes after them.", "values": {"has_imaginary_modes": null, "highest_frequency_cm-1": null, "mean_frequency_cm-1": null, "zero_point_energy_meV_per_atom": null, "vibrational_entropy_J_per_K_mol_atoms": null, "isochoric_heat_capacity_J_per_K_mol_atoms": null}, "structure": {"cell": {"a": 8.632}, "sites": [["Ra", "8c", 0.25, 0.25, 0.25], ["Yb", "4a", 0, 0, 0], ["Bi", "4b", 0.5, 0.5, 0.5], ["O", "24e", 0.2554, 0, 0]], "relaxed_in": "r²SCAN", "starting_structure": "a guess, made by putting other elements into another crystal's structure, with its cell estimated from like compounds, by learned potentials and a fit to DFT's volumes"}, "ground_state": {"method": "r²SCAN", "program": "dft", "energy_above_hull_meV_per_atom": 0, "magnetic_order": "antiferromagnetic", "kind_of_order_is_decided_in_this_method": false}, "notes_on_the_results": {"notes": ["The spectrum isn't settled, since shifts of the atoms by about 0.003 Å changed the energy or the moments by more than harmonic forces allow.", "So the following numbers, which the forces give all the same, don't count as values. They may be far off, and show neither that the crystal is stable nor that it would distort. They were found by frozen waves at 6 distinct wavevectors, interpolated by phonopy from a superlattice that is at least 12 Å across. Its magnetic state has less symmetry than its space group, as has any distortion that comes with it, which can split modes, and where it makes two kinds of one named point, the softer is listed. The lowest mode is 13 cm⁻¹ at X.", "At Γ the optical modes are at 76, 78, 81, 82, 83, 85, 94, 94, 96, 170, 171, 171, 207, 210, 210, 240, 240, 243, 316, 324, 325, 487, 488, 527, 527, 528 and 662 cm⁻¹. That is without the field of a longitudinal wave, which raises no mode above the highest. No mode elsewhere is higher.", "On the zone's boundary, where a wave doubles the cell, the lowest mode at each point is 13 cm⁻¹ at X and 56 cm⁻¹ at L. The softest has 57% of its kinetic energy on O and 43% on Ra. O moves furthest.", "With every imaginary mode taken as a real one of the same size, the sums over the zone give a mean frequency of 249 cm⁻¹, a zero-point energy of 46.4 meV per atom, and at 298 K an entropy of 29.0 and a heat capacity of 21.4 J/(K·mol of atoms). The lowest gap in the spectrum runs from 377 to 483 cm⁻¹.", "The remaining notes are on the crystal's structure and ground state.", "The crystal's relaxation began in space group R-3 with 10 atoms in the primitive cell, and ended within 0.03 Å of the higher symmetry of space group Fm-3m.", "The magnetic order is undecided, since the lowest states are too close to rank with confidence.", "The gap depends on the order: in r²SCAN and on the same k-points, another state, with a net moment of 1.0 μB per formula unit, has a gap that is 0.13 eV narrower."]}, "run_times": {"this_property": ["r²SCAN single point, 28 runs (spin-polarised): from 2.7 min to 74 min (both of those: 20 atoms, 192 k-points) on 16 vCPUs, summing to 9.5 h.", "r²SCAN single point, 57 runs (spin-polarised): from 5.2 min (20 atoms, 192 k-points) to 68 min (40 atoms, 96 k-points) on 32 vCPUs, summing to 18 h.", "r²SCAN single point, with its SCF unconverged, 98 runs (spin-polarised): from 13 min (20 atoms, 192 k-points) to 92 min (40 atoms, 96 k-points) on 16 vCPUs, summing to 66 h.", "PBEsol+U single point, 4 runs (20 atoms, spin-polarised): from 15 s (18 k-points, light settings) to 7.8 min (32 k-points) on 4 vCPUs, summing to 8.9 min.", "PBEsol+U search for the lowest filling of the orbitals, 2 runs (20 atoms, 12 k-points, spin-polarised, light settings): 12 s to 5.2 min each on 4 vCPUs.", "PBEsol+U relaxation, 2 runs (20 atoms, spin-polarised): 52 s (108 k-points, 2 steps) and 55 s (32 k-points, 7 steps) on 16 vCPUs (AMD EPYC).", "PBEsol+U single point with band energies, 2 runs (20 atoms, 108 k-points, spin-polarised): 33 s (bands at 59 k-points) and 50 s (bands at 144 k-points) on 16 vCPUs (AMD EPYC).", "PBEsol+U DFPT permittivity and Born charges with their ground state (20 atoms, 60 k-points, 600-point k-mesh for the field's response in a reduced basis, spin-polarised): 10 min on 32 vCPUs (Intel Xeon).", "phonopy, phonon spectrum and thermal properties from given force constants (10 atoms): 2 s on 4 vCPUs (AMD EPYC).", "Together these used 1800 vCPU-hours."]}}